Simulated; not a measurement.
{"title": "On bare bixbyite In₂O₃(111), one In atom takes 2 hfac", "sort": "removal by an acid", "process": "A model of a step in thermal atomic layer etching. Materials and reagents are varied systematically, so this pair needn't be a known or workable etch.", "surface": "bare bixbyite In₂O₃(111). The reacting atom is one of the top In atoms, chosen for its low coordination. It starts with 5 O as neighbours.", "notation": "Each energy is that of its equation's right side less the left, so it's negative where energy is released. What isn't in square brackets is a gas. hfac is hexafluoroacetylacetonate.", "series": [{"series": "On oxides, a metal atom takes 2 hfac", "what_changes": "the surface", "here": "bare bixbyite In₂O₃(111)"}, {"series": "On the (111) face of a bixbyite oxide, a metal atom takes 2 hfac", "what_changes": "the compound", "here": "In₂O₃"}, {"series": "On bare bixbyite In₂O₃(111), one In atom takes 2 of an anionic ligand", "what_changes": "the ligand", "here": "hfac"}, {"series": "On bare bixbyite In₂O₃(111), one In atom takes one hfac after another", "what_changes": "their number", "here": 2}], "method": {"slab": "The slab was cut from the bulk crystal, with 3 trilayers, of which the lowest is held. Its back is bare and relaxed. For this record DFT relaxed all but the 40 held atoms of the slab's 120 (In₄₈O₇₂), in a periodic cell of 14.32 by 14.32 Å at 120° (1.78 nm²) that is 27.5 Å high.", "dft": "Plane-wave PAW DFT in our DFT code, with a cutoff of 570 eV (around which the plane waves fade out), the Γ point alone, Gaussian smearing of 0.02 eV and a dipole correction. Each gas is one molecule in a box, at the same cutoff. Structures were converged on r²SCAN+rVV10's own forces, to 0.03 eV/Å unless a doubt says otherwise, by our optimiser, in which a learned potential only chooses the next point. Each energy is then a single point with a search for lower electronic states, magnetic ones included. The values in HSE06-D3(BJ), rev-vdW-DF2, RPBE and ωB97M-V are such single points on r²SCAN+rVV10's structures, and not those methods' own minima or saddles. RPBE has no dispersion term, so can put a state that dispersion binds, as it does a large adsorbed molecule, far too high.", "search": "Each changed surface was searched with the potential PET-MAD-S 1.6, learned from r²SCAN without spin, with D3(BJ) added, in 528 to 768 relaxations from random starts, short hot dynamics, ligands placed anew, hops of anions and hops of protons. Only forms in which every ligand is whole and bonded to the reacting atom, and no other metal atom has moved by over 1.6 Å, were counted. Those counts include a deeper search, from new starts and with more moves of anions, for the surface with 1 hfac on its In atom and 1 H on its O atoms and the surface with 2 hfac on its In atom and 2 H on its O atoms. More starts were then made from these states' forms and their relatives' (with other ligands, or more or fewer, on this slab or a like one), and most were first relaxed and ranked with a second learned potential. Such a start led DFT to the given form of [the surface with 1 hfac on its In atom and 1 H on its O atoms]. This record's counts and times leave out that ranking, and the starts that weren't kept. Molecules' shapes and spins were searched with the learned potential OrbMol-v2. DFT relaxed the lowest one or few of each, and its own lowest is given. A lower form may exist."}, "known_errors": ["This sort missed our check against whether acetylacetone etches oxide powders continuously, a little or not at all, which tests only an order. Over 9 cases, the energy of an atom's whole removal from one flat face in r²SCAN+rVV10 put 7 of 20 like pairs (35%) in the measured order, where the mark was 75% and chance gives 50%. So these energies alone don't tell which oxides an acid etches. No other acid was tested. Split afterwards, 4 of 6 pairs of one valence were right, but only 3 of the other 14. The likely reason is that these energies lack the entropy of the gas that is used up, and so favour a metal that takes more ligands.", "A search with twice the effort and another seed led DFT to a form of one of the changed surfaces over 0.1 eV lower in 11 of 46 repeated cases (by up to 1.33 eV). Those repeats were made without any deeper search. On halides, slabs with 1.5 to 2.1 times the atoms changed 12 cases' energies by 0.076 eV on average (2.1% of their mean size), and by at most 0.22. VASP, on the same structures and where it found the same total moments, changed 26 cases' energies by 0.035 eV on average (1.3% of their mean size), and by at most 0.18. A finer k-mesh changed 24 cases' energies by 0.007 eV on average (0.2% of their mean size), and by at most 0.08.", "With two or more ligands on the atom, one search alone can miss a far lower form. ", "Molecules and crystals passed our check of the changes between like cases, against measured or tabulated enthalpies, which include the vibrations that these energies lack. r²SCAN+rVV10's mean errors, with their shares of the enthalpies' mean size, were 0.17 eV (5%) for 19 sublimations of halides, 0.10 eV (9%) for 13 gaseous dimers and adducts, 0.31 eV (33%) for 9 gas reactions that each exchange two to four F for Cl (half of it from InF₃ alone) and 0.33 eV (35%) for 4 reactions that form gaseous acetylacetonates. In the first two groups its values mostly lie above the enthalpies. On r²SCAN+rVV10's structures the four shares were 4, 8, 50 and 52% in HSE06-D3(BJ); 11, 10, 39 and 46% in rev-vdW-DF2; 43, 42, 41 and 53% in RPBE; 4, 5, 35 and 24% in ωB97M-V.", "Energies are electronic ones, extrapolated to no smearing, with no zero-point, thermal or entropy terms and no spin–orbit coupling. They hold for this slab and coverage, and the slab's size wasn't varied for this case.", "These are differences between minima. No barrier was calculated, nor any decomposition of the ligands, and each gas is the one written molecule, though some would condense or form larger ones."], "values": [{"quantity": "energy to take up the last ligand from its acid", "definition": "[the surface with 1 hfac on its In atom and 1 H on its O atoms] + Hhfac → [the surface with 2 hfac on its In atom and 2 H on its O atoms]", "eV": {"r²SCAN+rVV10": -1.4, "HSE06-D3(BJ)": -1.22, "rev-vdW-DF2": -0.9, "RPBE": 0.27, "ωB97M-V": -1.4}, "agreement": "The 4 methods with dispersion agree on the sign, and span 0.50 eV, or 36% of r²SCAN+rVV10's value. RPBE, without dispersion, has the opposite sign to r²SCAN+rVV10."}], "notes": ["In the search for the surface with 1 hfac on its In atom and 1 H on its O atoms, DFT met a form 0.36 eV lower in which a ligand was no longer bonded to the reacting atom. That form was passed over, so the state may be metastable.", "In the search for the surface with 2 hfac on its In atom and 2 H on its O atoms, the learned potential met a form 1.21 eV below its own lowest, in which a ligand was no longer bonded to the reacting atom, and which DFT didn't calculate. That form was passed over, so the state may be metastable.", "With 2 hfac, a ligand is mainly bonded to a neighbouring In atom."], "states": {"about": "All of these are r²SCAN+rVV10's, unless a key names another method. An atom's number is its place in the cell, and a bonded neighbour is any atom within about 1.3 times the sum of the covalent radii. A slab's gap and edges are those of the whole thin slab at its k-points, surface states and underside included, so they aren't the material's own. The dipole is the whole cell's, and is positive where its positive end is on top. Numbers differ from state to state. Positions are those of the reacting atom, its ligands and their bonded neighbours, or of the atoms around a vacancy, with the vacuum along +z.", "each": [{"state": "the starting surface", "formula": "In₄₈O₇₂", "bonded_neighbours_Å": {"In107": "O116 2.10, O78 2.13, O109 2.13, O110 2.15, O89 2.30"}, "bonds_that_tie_it_to_the_surface_Å": {"In107": [2.1, 2.13, 2.13, 2.15, 2.3]}, "bader_charges_e": {"In107": 1.91}, "gap_eV": {"r²SCAN+rVV10": 1.42, "HSE06-D3(BJ)": 2.39}, "band_edges_from_the_vacuum_eV": {"r²SCAN+rVV10": {"highest_filled": -6.51, "lowest_empty": -5.09}, "HSE06-D3(BJ)": {"highest_filled": -7.19, "lowest_empty": -4.8}}, "dipole_e_Å": 0.0, "positions_Å": "O78 5.51 3.12 10.99; O89 3.23 4.23 12.35; In107 5.17 3.21 13.09; O109 6.97 2.15 13.48; O110 5.53 5.29 13.48; O116 3.66 1.83 13.58"}, {"state": "the surface with 1 hfac on its In atom and 1 H on its O atoms", "formula": "In₄₈C₅H₂O₇₄F₆", "other_starts_relaxed_by_dft_lie_higher_by_eV": [0.23, 0.23], "bonded_neighbours_Å": {"In107": "O116 2.10, O109 2.13, O110 2.17, O78 2.17, O89 2.33, O134 2.35", "H121": "O119 0.96"}, "bonds_that_tie_it_to_the_surface_Å": {"In107": [2.1, 2.13, 2.17, 2.17, 2.33]}, "ligands'_bonds_to_metal_atoms_Å": ["hfac: O122–In105 2.41, O134–In107 2.35"], "rise_from_its_starting_place_Å": 0.07, "bader_charges_e": {"In107": 1.98, "O122": -1.23, "O134": -1.21, "sum over the ligands": -0.85}, "gap_eV": {"r²SCAN+rVV10": 1.49, "HSE06-D3(BJ)": 2.47}, "dipole_e_Å": 0.01}, {"state": "the surface with 2 hfac on its In atom and 2 H on its O atoms", "formula": "In₄₈C₁₀H₄O₇₆F₁₂", "other_starts_relaxed_by_dft_lie_higher_by_eV": [0.14, 0.4], "bonded_neighbours_Å": {"In107": "O116 2.07, O110 2.09, O109 2.23, O89 2.27, O148 2.39, O78 2.41", "H135": "O109 0.99", "H150": "O119 0.96"}, "bonds_that_tie_it_to_the_surface_Å": {"In107": [2.07, 2.09, 2.23, 2.27, 2.41]}, "ligands'_bonds_to_metal_atoms_Å": ["hfac: O121–In107 2.63, O133–In94 2.22", "hfac: O136–In99 2.21, O148–In107 2.39"], "rise_from_its_starting_place_Å": 0.29, "bader_charges_e": {"In107": 2.0, "O121": -1.23, "O133": -1.22, "O136": -1.21, "O148": -1.19, "sum over the ligands": -1.63}, "gap_eV": {"r²SCAN+rVV10": 1.5, "HSE06-D3(BJ)": 2.49}, "band_edges_from_the_vacuum_eV": {"r²SCAN+rVV10": {"highest_filled": -6.55, "lowest_empty": -5.05}, "HSE06-D3(BJ)": {"highest_filled": -7.28, "lowest_empty": -4.79}}, "dipole_e_Å": -0.04, "positions_Å": "O78 5.53 3.12 11.04; O89 3.23 4.25 12.29; In94 -0.29 6.02 12.70; In99 7.11 -0.04 12.93; In103 11.09 0.17 12.99; In107 5.01 3.35 13.38; O109 6.90 2.24 13.00; O110 5.48 5.39 13.43; O116 3.65 1.81 13.56; O119 0.07 1.99 14.08; O121 3.13 4.05 15.08; C122 2.81 4.34 16.25; C123 3.77 3.87 17.36; F124 3.16 3.82 18.56; F125 4.79 4.73 17.47; F126 4.25 2.66 17.10; C127 1.70 5.09 16.66; C128 0.79 5.58 15.74; C129 -0.30 6.55 16.22; F130 -0.47 7.52 15.27; F131 0.00 7.16 17.36; F132 -1.48 5.94 16.36; O133 0.76 5.28 14.52; H134 1.59 5.34 17.71; H135 6.69 2.43 12.06; O136 7.40 0.44 15.08; C137 8.35 1.06 15.58; C138 9.49 0.14 16.07; F139 10.61 0.76 16.43; F140 9.82 -0.74 15.06; F141 9.07 -0.60 17.09; C142 8.52 2.44 15.79; C143 7.49 3.43 15.77; C144 7.89 4.77 16.44; F145 9.21 5.02 16.40; F146 7.53 4.75 17.73; F147 7.27 5.81 15.86; O148 6.33 3.34 15.38; H149 9.46 2.74 16.22; H150 -0.03 1.99 15.04"}, {"state": "Hhfac", "formula": "C₅H₂O₂F₆", "bonded_neighbours_Å": {"H1": "O14 1.01"}, "bader_charges_e": {"H1": 0.65, "O14": -1.16}}]}, "run_times": ["r²SCAN+rVV10 relaxation in our DFT code, with the learned potential PET-MAD choosing the steps, 10 runs (120 to 150 atoms): 43 to 1,038 s each on 16 vCPUs (AMD EPYC, AMD EPYC 9755, Intel Xeon).", "r²SCAN+rVV10 single point in our DFT code, with a search for lower electronic states, 10 runs (120 to 150 atoms): 70 to 211 s each on 16 vCPUs (AMD EPYC, AMD EPYC 9755, Intel Xeon).", "search for low forms with the learned potential PET-MAD and D3(BJ), 5 runs (122 to 150 atoms): 1,758 to 6,276 s each on 16 vCPUs (AMD EPYC, Intel Xeon).", "search for low forms with the learned potential PET-MAD and D3(BJ), 2 runs (120 to 122 atoms): 1,525 to 2,192 s each on 32 vCPUs (AMD EPYC).", "rev-vdW-DF2 single point in our DFT code, with a search for lower electronic states, 3 runs (120 to 150 atoms): 56 to 162 s each on 16 vCPUs (AMD EPYC, AMD EPYC 9755).", "RPBE single point in our DFT code, with a search for lower electronic states, 3 runs (120 to 150 atoms): 35 to 113 s each on 16 vCPUs (AMD EPYC, AMD EPYC 9755).", "HSE06-D3(BJ) single point in our DFT code, with a search for lower electronic states, 3 runs (120 to 150 atoms): 15 to 21 s each on one H100.", "ωB97M-V single point in our DFT code, with a search for lower electronic states (120 atoms): 31 s on one H200.", "ωB97M-V single point in our DFT code, with a search for lower electronic states, 2 runs (135 to 150 atoms): 43 to 48 s each on one H100.", "search for a molecule's low forms with the learned potential OrbMol-v2 (15 atoms): 82 s on 8 vCPUs (AMD EPYC).", "r²SCAN+rVV10 relaxation of a molecule in our DFT code, with the learned potential OrbMol-v2 choosing the steps (15 atoms): 27 s on 16 vCPUs (AMD EPYC).", "r²SCAN+rVV10 single point of a molecule in our DFT code, with a search for lower electronic states (15 atoms): 29 s on 16 vCPUs (AMD EPYC).", "rev-vdW-DF2 single point of a molecule in our DFT code, with a search for lower electronic states (15 atoms): 20 s on 16 vCPUs (AMD EPYC).", "RPBE single point of a molecule in our DFT code, with a search for lower electronic states (15 atoms): 13 s on 16 vCPUs (AMD EPYC).", "HSE06-D3(BJ) single point of a molecule in our DFT code, with a search for lower electronic states (15 atoms): 19 s on one H200.", "ωB97M-V single point of a molecule in our DFT code, with a search for lower electronic states (15 atoms): 22 s on one H200."]}